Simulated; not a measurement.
{"formula": "LaNiIn", "space_group": "Pnma", "property": "plasma frequency and Fermi velocity", "method": {"name": "r²SCAN", "program": "The DFT code and BoltzTraP2 26.3.1", "known_error": "In our tests on 28 metals, its plasma frequencies missed the measured ones by 13% in the median and were mostly too high, most of all in the magnets Fe and FeSn, at 1.7 and 2.6 times the measured."}, "notes": ["BoltzTraP2 interpolated the bands from 2358 irreducible k-points. The sums over the Fermi surface are at 300 K, without spin–orbit coupling. The plasma frequency is Drude's, unscreened. All electrons are taken to have one mean free path λ, which isn't calculated. Correlations that make electrons heavier are left out."], "caution": "The crystal's structure or ground state is in some doubt; see the notes after the results.", "values": {"plasma_frequency_eV": 2.44, "rms_fermi_velocity_1e5_m_per_s": 3.67, "resistivity_times_mean_free_path_1e-16_ohm_m2": 33.3, "lowest_plasma_frequency_eV": 2.0, "highest_plasma_frequency_eV": 2.77, "resistivity_times_mean_free_path_along_best_axis_1e-16_ohm_m2": 28.4, "resistivity_times_mean_free_path_along_worst_axis_1e-16_ohm_m2": 47.0}, "structure": {"cell": {"a": 7.237, "b": 4.622, "c": 7.971}, "sites": [["La", "4c", 0.0519, 0.25, 0.1691], ["Ni", "4c", 0.2679, 0.25, 0.8845], ["In", "4c", 0.1371, 0.25, 0.5665]], "relaxed_in": "r²SCAN", "starting_structure": "a calculated one from the Alexandria database"}, "ground_state": {"method": "r²SCAN", "program": "dft", "energy_above_hull_meV_per_atom": 46, "magnetic_order": "none"}, "notes_on_the_results": {"notes": ["The plasma frequency is 2.77 eV along b, 2.49 along a and 2.00 along c, with a root mean square of 2.44. On their own k-mesh, these sums have 0.38 states per eV and atom at the Fermi level.", "The resistivity times λ is 28.4 × 10⁻¹⁶ Ω m² along b, 29.9 along a and 47.0 along c, with a harmonic mean of 33.3.", "The remaining notes are on the crystal's structure and ground state.", "The crystal lies 46 meV per atom above another structure of this formula, one from OQMD in space group C2/m."]}, "run_times": {"this_property": ["r²SCAN single point with band energies, 10 runs (12 atoms, 168 k-points): from 18 s (bands at 60 k-points) to 1.9 min (bands at 1,179 k-points) on 16 vCPUs (Intel Xeon), summing to 7.8 min.", "BoltzTraP2, band interpolation and Boltzmann transport, 5 runs (12 atoms, 8 bands): from 2 s (60 irreducible k-points) to 27 s (2,358 irreducible k-points) on 4 vCPUs (AMD EPYC), summing to 39 s.", "Together these used 2.1 vCPU-hours."]}}